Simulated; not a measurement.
{"formula": "CrTiF6", "space_group": "P-1", "property": "dielectric response", "method": {"name": "r²SCAN+U (U = 1 eV on Cr and 1.4 eV on Ti) finite displacements for the vibrations and the Born charges, by forces and Berry phases, and HSE06 perturbation theory for the electronic permittivity, at 0 K, in its magnetic order", "program": "dft", "known_error": "In our tests of this method on magnetic insulators in which HSE06 gave a value, most of them with a U, the electronic permittivity was typically 5% from the measured one (12 crystals, whose mean errors reached 10%), and the static one typically 7% (15, many measured at room temperature, whose mean errors reached 21%)."}, "notes": ["Perturbation theory here doesn't take r²SCAN with spin, so the electronic permittivity is HSE06's, on the same structure.", "The indices and the reflectance, at normal incidence, hold well below the gap and above the vibrations, and the polarisability is by Clausius and Mossotti's relation. A single permittivity is a mean over directions, and the single index and the reflectance follow from the mean electronic permittivity. The principal indices are listed lowest first, and the birefringence is their spread.", "Tensors have x along a and y in the plane of a and b, and a Born tensor is that of the atom at its site's listed position, with a row for each direction of the field. An element's sites are numbered in the structure's order.", "The listed frequencies are harmonic, at Γ and transverse, with each degenerate set given once. Stability away from Γ wasn't calculated.", "The remaining notes are on the crystal's structure and ground state.", "In our tests on five chlorides and bromides, the gap in r²SCAN with a U was up to 1.5 eV too narrow. We have tested no fluoride, whose gap may be several eV too narrow.", "r²SCAN+U can choose the wrong magnetic order, or give one to a crystal that really has none.", "With a U, an order of the d orbitals can distort a crystal far more than it really does."], "caution": "Some of these results are doubtful; see the notes after them.", "values": {"static_permittivity": 5.97, "electronic_permittivity": 2.53, "ionic_permittivity": 3.44, "refractive_index": 1.59, "principal_refractive_indices": [1.564, 1.584, 1.623], "birefringence": 0.059, "reflectance_below_the_gap": 0.052, "electronic_polarisability_Å3_per_formula_unit": 8.07, "static_permittivity_tensor": [[6.19, -0.09, -0.02], [-0.09, 5.55, 0.23], [-0.02, 0.23, 6.16]], "electronic_permittivity_tensor": [[2.46, -0.02, -0.02], [-0.02, 2.54, -0.06], [-0.02, -0.06, 2.59]], "born_charges_e": [{"site": "Cr", "mean": 3.5, "tensor": [[3.39, 0.34, 0.02], [-0.33, 3.46, -0.09], [-0.02, -0.02, 3.64]]}, {"site": "Ti", "mean": 3.72, "tensor": [[3.77, -0.53, 0.14], [0.61, 3.52, 0.21], [-0.08, 0.37, 3.87]]}, {"site": "F1", "mean": -1.21, "tensor": [[-1.46, 0.55, 0.73], [0.46, -0.94, -0.43], [0.77, -0.52, -1.24]]}, {"site": "F2", "mean": -1.17, "tensor": [[-0.62, 0.01, -0.02], [-0.11, -1.62, 0.85], [0.07, 0.81, -1.27]]}, {"site": "F3", "mean": -1.22, "tensor": [[-1.5, -0.46, -0.8], [-0.49, -0.93, -0.49], [-0.78, -0.46, -1.25]]}], "infrared_active_frequencies_cm-1": [186, 193, 228, 256, 264, 268, 417, 429, 437, 501, 512, 517], "permittivity_that_each_adds": [0.27, 0.1, 0.09, 0.38, 0.27, 0.23, 0.13, 0.12, 0.04, 0.6, 0.67, 0.53], "other_optical_frequencies_cm-1": [114, 125, 231, 272, 291, 303, 393, 498, 605], "highest_polar_longitudinal_frequency_cm-1": 711}, "structure": {"cell": {"a": 4.994, "b": 5.044, "c": 5.373, "alpha": 90.02, "beta": 117.6, "gamma": 119.23}, "sites": [["Cr", "1a", 0, 0, 0], ["Ti", "1g", 0, 0.5, 0.5], ["F", "2i", 0.1145, 0.873, 0.7461], ["F", "2i", 0.125, 0.7521, 0.241], ["F", "2i", 0.4903, 0.3572, 0.2376]], "relaxed_in": "r²SCAN+U (U = 1 eV on Cr and 1.4 eV on Ti)", "starting_structure": "a calculated one from the Open Quantum Materials Database"}, "ground_state": {"method": "r²SCAN+U", "program": "dft", "energy_above_hull_meV_per_atom": 0, "magnetic_order": "antiferromagnetic"}, "notes_on_the_results": {"notes": ["Of the 3.44 that the ions add to the mean permittivity, 0.67 comes from the vibration at 512 cm⁻¹ (kinetic energy 75% F and 19% Cr), 0.60 from that at 501 cm⁻¹ (74% F and 23% Cr) and 0.53 from that at 517 cm⁻¹ (71% F and 27% Cr). The lowest vibration that adds 0.1 or more is at 186 cm⁻¹ (92% F), and adds 0.27. The polar vibrations' mean frequency, weighted by what each adds and taken over inverse squares, is 319 cm⁻¹.", "The lowest optical vibration's kinetic energy is 100% F, and the highest one's 100% F.", "Where the gap without exact exchange is narrow or closed, as it is here, HSE06's electronic permittivity can be far off.", "The structure's symmetry forbids piezoelectricity.", "For comparison, the crystal was relaxed again and calculated wholly in PBEsol, with a U of 2.8 eV on Cr and 4 eV on Ti. Its volume there is 2.3% larger. Its gap on the k-mesh is then 2.05 eV. That gives a mean electronic permittivity of 2.81 and a static one of 6.30, with the lowest vibration at 100 cm⁻¹. That relaxation, and any run in PBEsol with phonons or Berry phases, count in this record's times, but not in its values.", "The remaining notes are on the crystal's structure and ground state.", "The crystal's relaxation began in space group R-3 with 8 atoms in the primitive cell, and didn't keep that symmetry."]}, "run_times": {"this_property": ["r²SCAN+U finite-difference Γ-point phonons with their ground state (16 atoms, 72 k-points, spin-polarised): 6.2 min on 16 vCPUs (AMD EPYC).", "r²SCAN+U single point with Berry-phase polarisation, 25 runs (16 atoms, 144 k-points, spin-polarised): 13 to 42 s each on 16 vCPUs, summing to 13 min.", "HSE06 single point (16 atoms, 24 k-points, spin-polarised): 6.0 min on 16 vCPUs (AMD EPYC).", "HSE06 DFPT permittivity and Born charges with their ground state (16 atoms, 24 k-points, further k-points of its own for the field's response, spin-polarised): 3.9 min on 16 vCPUs (AMD EPYC).", "PBEsol+U single point, 4 runs (16 atoms, spin-polarised): from 9 s (24 k-points, light settings) to 19 s (54 k-points) on 4 vCPUs (AMD EPYC), summing to 53 s.", "PBEsol+U single point (16 atoms, 200 k-points, spin-polarised): 15 s on 16 vCPUs (AMD EPYC).", "PBEsol+U search for the lowest filling of the orbitals, 2 runs (16 atoms, 18 k-points, spin-polarised, light settings): 7 to 49 s each on 4 vCPUs (AMD EPYC).", "PBEsol+U relaxation (16 atoms, 54 k-points, spin-polarised, 8 steps): 16 s on 16 vCPUs (AMD EPYC).", "PBEsol+U single point with band energies, 2 runs (16 atoms, 200 k-points, spin-polarised): 12 s (bands at 29 k-points) and 22 s (bands at 133 k-points) on 16 vCPUs (AMD EPYC).", "PBEsol+U DFPT Γ-point phonons, permittivity and Born charges with their ground state (16 atoms, 72 k-points, 288-point k-mesh for the field's response in a reduced basis, spin-polarised): 18 min on 16 vCPUs (AMD EPYC).", "Together these used 13 vCPU-hours."]}}